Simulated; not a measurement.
{"formula": "MgPtSe2", "space_group": "Immm", "property": "one free layer's structure and bands, and the energy to peel it off the crystal", "method": {"name": "r²SCAN+rVV10", "program": "dft", "known_error": "In our tests its exfoliation energies lay within the wide scatter of measurements for three crystals and 35% under the one measurement for a fourth, and of gapless layers only graphene has been compared, whose work function it put 0.3 eV too low."}, "notes": ["The layer's values leave out spin–orbit coupling.", "The shortest contact between the crystal's layers is Se–Se.", "The layer was relaxed with about 14 Å of vacuum between its images, keeping its symmetry, and wasn't tested for distortions or unstable vibrations. Its cell is converged to about 0.3% by its stress, with any steps made between relaxations in fixed cells.", "The space group and the ground state are the bulk crystal's, as are the sizes of the errors in the later notes, though their warnings about the method hold for the layer too."], "caution": "The crystal's structure or ground state is in some doubt; see the notes after the results.", "values": {"exfoliation_energy_meV_per_Å2": 20.9, "exfoliation_energy_meV_per_atom": 83, "layer_band_gap_eV": 0.0, "layer_work_function_eV": 5.38, "layer_magnetic_order": "none", "layer_thickness_between_outermost_nuclei_Å": 3.35, "layer_strain_when_freed_percent": {"least": -0.5, "greatest": -0.2}, "layer_spacing_in_the_crystal_Å": 5.72, "shortest_contact_between_layers_Å": 3.69}, "structure": {"free_layer": {"layer_group_in_its_standard_setting": "pmmm", "cell": {"a": 3.718, "b": 4.214, "gamma": 90.0}, "columns": ["element", "x", "y", "height_Å"], "atoms": [["Mg", 0.0, 0.0, 0.0], ["Pt", 0.5, 0.5, 0.0], ["Se", 0.0, 0.5, -1.675], ["Se", 0.0, 0.5, 1.675]], "relaxed_in": "r²SCAN+rVV10"}, "bulk_crystal": {"cell": {"a": 3.737, "b": 4.222, "c": 11.44}, "sites": [["Mg", "2a", 0, 0, 0], ["Pt", "2c", 0.5, 0.5, 0], ["Se", "4j", 0.5, 0, 0.3541]], "relaxed_in": "r²SCAN+rVV10", "starting_structure": "a calculated one from the Alexandria database"}}, "ground_state": {"method": "r²SCAN+rVV10", "program": "dft", "energy_above_hull_meV_per_atom": 168, "magnetic_order": "none"}, "notes_on_the_results": {"notes": ["The layer's bands touch or nearly do, so in this method any gap is under 0.05 eV.", "The remaining notes are on the crystal's structure and ground state.", "The ground state's bands, in r²SCAN+rVV10, touch or overlap only slightly, and that functional can close a real gap."]}, "run_times": {"this_property": ["r²SCAN+rVV10 single point, 3 runs (4 atoms, 2,340 k-points): 14 to 17 s each on 16 vCPUs (AMD EPYC), summing to 46 s.", "r²SCAN+rVV10 single point, 4 runs (4 atoms, cell with vacuum): from 12 s (72 k-points) to 31 s (195 k-points, spin-polarised) on 4 vCPUs (AMD EPYC), summing to 88 s.", "r²SCAN+rVV10 relaxation in a fixed cell, 4 runs (4 atoms, 195 k-points, cell with vacuum): from 9 s (2 steps) to 10 s (4 steps) on 16 vCPUs (AMD EPYC), summing to 38 s.", "r²SCAN+rVV10 single point with band energies, 2 runs (4 atoms, 72 k-points, cell with vacuum): 16 s (bands at 110 k-points) and 21 s (bands at 16 k-points) on 4 vCPUs.", "r²SCAN+rVV10 single point with band energies (4 atoms, 72 k-points, bands at 490 k-points, cell with vacuum): 16 s on 16 vCPUs (AMD EPYC).", "Together these used 35 vCPU-minutes."]}}